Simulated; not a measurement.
{"formula": "Cs6Br3Cl2", "space_group": "C2/m", "property": "relaxed structure and formation energy", "method": {"name": "r²SCAN+rVV10", "program": "dft"}, "notes": ["A learned potential took the relaxation's first steps, and DFT finished it. No distortion of lower symmetry was looked for, except any that an order of spins or orbitals brings, so the crystal may be unstable against one.", "A label such as Cs1 counts that element's sites, in the structure's order.", "The formation energy is relative to bcc Cs, solid Br₂ and Cl₂ molecules.", "Our list of phases has no other structure of this formula, so none was compared.", "Its gap is called direct or indirect in the zone of the magnetic cell, which is twice as large as the crystal's primitive cell and folds its bands.", "r²SCAN+rVV10 can choose the wrong magnetic order, or give one to a crystal that really has none."], "values": {"formation_energy_eV_per_atom": -1.92, "energy_above_hull_meV_per_atom": 55, "cohesive_energy_eV_per_atom": 2.99, "band_gap_eV": 0.67, "gap_is_direct": false, "least_direct_gap_eV": 0.86, "density_g_per_cm3": 3.4, "volume_Å3_per_atom": 49.16, "magnetic_order": "antiferromagnetic", "kind_of_order_is_decided_in_this_method": true, "net_moment_μB_per_formula_unit": 0.0, "dimensions_of_bonding": 3, "is_polar": false, "nearest_neighbours_Å": {"Cs–Cl": 3.49, "Cs–Br": 3.57}, "neighbours": {"Cs1": "2 Cl at 3.50 Å and 3 Br (1 at 3.57 and 2 at 3.61 Å) [CsCl₂Br₃ square pyramid]", "Cs2": "2 Cl at 3.49 Å and 3 Br (1 at 3.58 and 2 at 3.62 Å) [CsCl₂Br₃ square pyramid]", "Br1": "6 Cs (2 at 3.57 and 4 at 3.62 Å)", "Br2": "6 Cs (2 at 3.58, 2 at 3.61 and 2 at 3.62 Å)", "Cl": "6 Cs (4 at 3.49 and 2 at 3.50 Å)"}, "lowest_mixture_of_other_formulas": [{"formula": "CsBr", "space_group": "Pm-3m", "share_of_atoms": 0.545, "formation_energy_eV_per_atom": -2.06, "structure_is_from": "the Materials Project"}, {"formula": "CsCl", "space_group": "Pm-3m", "share_of_atoms": 0.364, "formation_energy_eV_per_atom": -2.341, "structure_is_from": "the Materials Project"}, {"formula": "Cs", "share_of_atoms": 0.091}], "energy_above_that_mixture_meV_per_atom": 55}, "structure": {"cell": {"a": 8.705, "b": 15.084, "c": 8.733, "beta": 109.4}, "sites": [["Cs", "4i", 0.2415, 0, 0.7398], ["Cs", "8j", 0.2505, 0.1693, 0.2596], ["Br", "2a", 0, 0, 0], ["Br", "4g", 0, 0.3347, 0], ["Cl", "4h", 0, 0.167, 0.5]], "relaxed_in": "r²SCAN+rVV10", "before_relaxation": {"source": "a calculated one from the Alexandria database", "space_group": "C2/m", "cell": {"a": 8.954, "b": 15.517, "c": 8.919, "beta": 109.52}, "sites": [["Cs", "4i", 0.2389, 0, 0.7425], ["Cs", "8j", 0.2474, 0.1713, 0.2567], ["Br", "2a", 0, 0, 0], ["Br", "4g", 0, 0.3359, 0], ["Cl", "4h", 0, 0.1673, 0.5]]}}, "notes_on_the_results": {"notes": ["The hull is built from a list of measured and predicted phases of these elements, in the same method. Most of those were relaxed by a learned potential and then loosely by DFT, which in a few left the potential's cell as it was. Unlike the crystal, the competing phases and elements weren't searched for opposed orders of spins that no one atom holds, which could lower some of them.", "Each spin is spread over several atoms or lies between them. The spin density's absolute value adds up to 0.94 μB per formula unit, and the moments within atomic spheres, without their signs, to 0.11. The state that counts as parallel spins has a net moment of 1.00 μB per formula unit."], "on_the_method": {"known_error": "On compounds with a large volume per atom in our tests, it missed measured formation enthalpies by 0.06 eV per atom and volumes by 1.7% on average. Its competing phases and elements may have used any of our builds. Put on one zero, their energies agreed within 0.13 meV per atom in nine of ten, but about one magnetic run in fifty ended in another state."}}, "run_times": {"relaxation_and_ground_state": ["The learned potential PET-MAD, first guess at the structure, which DFT may not use (11 atoms): 12 s on 4 vCPUs (Intel Xeon).", "r²SCAN+rVV10 single point, 2 runs (11 atoms): 20 s (36 k-points, light settings) and 25 s (3×3×3 k-mesh, spin-polarised) on 4 vCPUs (Intel Xeon).", "r²SCAN+rVV10 single point, 11 runs (spin-polarised, light settings): from 4 s to 28 s (both of those: 11 atoms, 36 k-points) on 16 vCPUs, summing to 2.7 min.", "r²SCAN+rVV10 relaxation, 6 runs (11 atoms): from 10 s (36 k-points, 5 steps) to 39 s (80 k-points, spin-polarised, 6 steps) on 16 vCPUs, summing to 2.2 min.", "r²SCAN+rVV10 single point, 22 runs (spin-polarised): from 10 s (11 atoms, 12 k-points, light settings) to 3.7 min (22 atoms, 40 k-points) on 4 vCPUs (Intel Xeon), summing to 26 min.", "r²SCAN+rVV10 relaxation (22 atoms, 40 k-points, spin-polarised, 2 steps): 18 s on 16 vCPUs (Intel Xeon).", "r²SCAN+rVV10 single point with band energies, 2 runs (22 atoms, 40 k-points, spin-polarised): 61 s (bands at 56 k-points) and 8.3 min (bands at 70 k-points) on 16 vCPUs (Intel Xeon).", "Together these used 5.6 vCPU-hours."]}}